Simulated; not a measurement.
{"formula": "CsAuI3", "space_group": "I4/mmm", "property": "the gap, split-off energies, and Rashba and valley splittings of an insulator", "method": {"name": "a study of the band edges with spin–orbit coupling, starting from the crystal as relaxed in r²SCAN+rVV10", "program": "dft", "settings": {"functional": "r2SCAN"}, "run_in": "r²SCAN with spin–orbit coupling", "as_run": ["The DFT code calculated the crystal again in r²SCAN with spin–orbit coupling, self-consistently and with no atom moved."], "in_general": "The DFT code finds the band edges self-consistently with spin–orbit coupling, on the ground state's structure. A Rashba or other linear coefficient is half the slope at which the spins' branches part, from where time reversal joins them. In r²SCAN, split-off energies lie typically 5% under the measurements in Carrier and Wei (arXiv:cond-mat/0403409). One giant Rashba splitting matches Sakano's photoemission (arXiv:1205.3005). The gaps are too narrow. The DFT code gives the levels and spins. Our own scripts take their differences and slopes, and take the crystal field out of a split-off energy by Hopfield's model."}, "notes": ["The DFT code calculated the crystal again in r²SCAN with spin–orbit coupling, self-consistently and with no atom moved.", "The crystal has an inversion, which with time reversal keeps every level twofold, so no band's spins are split."], "values": {"band_gap_with_spin–orbit_coupling_in_r²SCAN_in_eV": 0.5, "split-off_energy_of_the_valence_edge_in_r²SCAN_in_eV": null, "spin_splitting_at_the_valence_edge_in_r²SCAN_in_meV": 0, "linear_coefficient_of_the_valence_edge's_spin_splitting_in_r²SCAN_in_eV_Å": 0, "share_of_Rashba's_pattern_in_the_valence_edge's_spins_in_r²SCAN_in_%": 0, "share_of_the_valence_edge's_spins_on_one_axis_in_r²SCAN_in_%": null, "overall_share_of_the_valence_edge's_spins_on_one_axis_in_r²SCAN_in_%": null, "split-off_energy_of_the_conduction_edge_in_r²SCAN_in_eV": null, "spin_splitting_at_the_conduction_edge_in_r²SCAN_in_meV": 0, "linear_coefficient_of_the_conduction_edge's_spin_splitting_in_r²SCAN_in_eV_Å": 0, "share_of_Rashba's_pattern_in_the_conduction_edge's_spins_in_r²SCAN_in_%": 0, "share_of_the_conduction_edge's_spins_on_one_axis_in_r²SCAN_in_%": null, "overall_share_of_the_conduction_edge's_spins_on_one_axis_in_r²SCAN_in_%": null, "valley_splitting_of_the_valence_edge_in_r²SCAN_in_meV": 0}, "structure": {"cell": {"a": 8.216, "c": 11.992}, "sites": [["Cs", "4d", 0, 0.5, 0.25], ["Au", "2a", 0, 0, 0], ["Au", "2b", 0, 0, 0.5], ["I", "4e", 0, 0, 0.2183], ["I", "8h", 0.2689, 0.2689, 0]], "relaxed_in": "r²SCAN+rVV10", "starting_structure": "a measured one from the Crystallography Open Database"}, "notes_on_the_results": {"notes": ["Band gap with the coupling: 0.50 eV, indirect, from a point near k = (0.42, 0, 0) to a point near k = (0.49, 0, 0.12), against 0.54 eV without it. At the conduction edge's k-point the direct gap is only 44 meV wider. Here k is in the reciprocal axes of the conventional cell.", "Without the coupling, neither edge is a threefold level that lies clear of the other bands, so no split-off energy is given."]}, "run_times": {"this_calculation": ["r²SCAN single point, 2 runs (10 atoms): 11 s (3×3×3 k-mesh) and 21 s (5×5×5 k-mesh) on 4 vCPUs.", "r²SCAN single point with band energies (10 atoms, 75 k-points, bands at 60 k-points): 8 s on 16 vCPUs (AMD EPYC).", "r²SCAN single point with band energies, 3 runs (10 atoms, 75 k-points): from 16 s (bands at 22 k-points) to 23 s (bands at 33 k-points) on 4 vCPUs (Intel Xeon), summing to 58 s.", "r²SCAN+SOC single point with band energies (10 atoms, 75 k-points, with a search for the band edges over many further k-points): 19 s on 16 vCPUs (AMD EPYC).", "Together these used 13 vCPU-minutes."]}}